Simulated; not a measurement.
{"formula": "Rb3La3US8", "space_group": "R-3m", "property": "electric field gradients and quadrupole couplings", "method": {"name": "r²SCAN+rVV10", "program": "dft", "known_error": "In our tests on 74 crystals, none a known magnet or with a U, 83 quadrupole couplings lay typically 10% from the measured ones, but small ones can be far off, and in four salts with nearly degenerate d orbitals Fe's Mössbauer splittings were mostly 1.6 to 3 times too large."}, "notes": ["The gradients are for atoms at rest. Vzz is the tensor's principal value of largest size. A coupling is the size of eQVzz/h, for the isotope's tabulated quadrupole moment Q (Stone, IAEA, INDC(NDS)-0833, 2021). A site's number counts its element's sites in the structure's order.", "Spin–orbit coupling is left out, which can move the gradients at and beside U. In our tests it moved some heavy elements' by next to nothing, and Bi's in Bi₂Se₃ by over half.", "The remaining notes are on the crystal's structure and ground state.", "A partly filled 5f shell has several states in r²SCAN, and a calculation can end in one that is up to 0.1 eV per atom above the lowest, with another gap and another ranking of the magnetic orders.", "The ground state's moments on uranium are the spins alone, without the orbital moments that spin–orbit coupling brings. The real moments on uranium, and their order, may be quite different, or they may vanish.", "r²SCAN puts the filled 5f levels of uranium too high and the empty ones too low, so the real gap may be much wider than r²SCAN's.", "r²SCAN+rVV10 can choose the wrong magnetic order, or give one to a crystal that really has none."], "caution": "The crystal's structure or ground state is in some doubt; see the notes after the results.", "structure": {"cell": {"a": 8.477, "c": 23.007}, "sites": [["Rb", "9d", 0.5, 0, 0.5], ["La", "9e", 0.5, 0, 0], ["U", "3a", 0, 0, 0], ["S", "6c", 0, 0, 0.2666], ["S", "18h", 0.1578, 0.8422, 0.0633]], "relaxed_in": "r²SCAN+rVV10", "starting_structure": "a calculated one from the Alexandria database"}, "values": {"sites": {"Rb": {"Vzz_1e21_V_per_m2": -4.8, "asymmetry": 0.16, "isotope": "87Rb", "quadrupole_coupling_size_MHz": 15.5, "highest_NQR_line_MHz": 7.78}, "La": {"Vzz_1e21_V_per_m2": 8.39, "asymmetry": 0.24, "isotope": "139La", "quadrupole_coupling_size_MHz": 41.8, "highest_NQR_line_MHz": 8.9}, "U": {"Vzz_1e21_V_per_m2": null}, "S1": {"Vzz_1e21_V_per_m2": 0.89, "asymmetry": 0.11, "isotope": "33S", "quadrupole_coupling_size_MHz": 1.49, "highest_NQR_line_MHz": 0.745}, "S2": {"Vzz_1e21_V_per_m2": -0.5, "asymmetry": 0.67, "isotope": "33S", "quadrupole_coupling_size_MHz": 0.831, "highest_NQR_line_MHz": 0.445}}}, "ground_state": {"method": "r²SCAN+rVV10", "program": "dft", "energy_above_hull_meV_per_atom": 31, "magnetic_order": "ferromagnetic", "kind_of_order_is_decided_in_this_method": false}, "notes_on_the_results": {"notes": ["In 10²¹ V/m², Vzz comes out as +9.44 (asymmetry 0.33) at U. That isn't given as a value, since the f shell may be partly filled, and this calculation can't be relied on for which of its orbitals are filled.", "The gradients are those of the magnetic state, whose order, uneven filling of the orbitals or slight distortion can give a site a gradient or an asymmetry that the structure's symmetry forbids. Where it makes a site's atoms differ, the largest is given. Vzz runs from +7.97 to +8.39 at La and from −0.50 to +0.22 at S2. An NQR line leaves out the hyperfine field of that order, which would split it.", "The remaining notes are on the crystal's structure and ground state.", "The magnetic order is undecided, since an order that lay near or below parallel spins in rougher runs has no final run on this structure.", "A distortion to a lower symmetry shifts atoms by up to 0.01 Å, which is averaged out in the structure that is given."]}, "run_times": {"this_property": ["r²SCAN+rVV10 single point with electric field gradients (30 atoms, 48 k-points, spin-polarised): 21 min on 16 vCPUs (Intel Xeon)."]}}